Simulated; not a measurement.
{"formula": "La2YIn3Te6", "space_group": "C2/m", "property": "infrared spectrum", "method": {"name": "r²SCAN+rVV10, from the harmonic vibrations at Γ and the Born charges, with the response to a field in r²SCAN", "program": "dft", "known_error": "In our tests of r²SCAN on 200 measured infrared and Raman lines of 41 crystals, half of the frequencies were within 1.6% and nine in ten within 7%, soft ones worst, but no intensity was compared with a measurement."}, "notes": ["By symmetry, the optical modes are 7Ag + 8Bg, seen in Raman spectra alone; and 7Au + 11Bu, seen in infrared spectra alone.", "Only a few kinds of bond are examined in naming a mode's motion, so it may also stretch others.", "The lines are at their harmonic, transverse frequencies. Stability away from Γ wasn't calculated. Intensities are areas, averaged over directions and for a mole of the formula as it's written. A relative one has the largest as 100, and is null where symmetry forbids the line. Brackets give the direction of the field that is absorbed. Only the main shares of the kinetic energy are given.", "The values leave out spin–orbit coupling."], "caution": "Some of these results are doubtful; see the notes after them.", "structure": {"cell": {"a": 7.831, "b": 13.547, "c": 8.423, "beta": 108.02}, "sites": [["La", "4g", 0, 0.3336, 0], ["Y", "2a", 0, 0, 0], ["In", "2d", 0, 0.5, 0.5], ["In", "4h", 0, 0.1684, 0.5], ["Te", "4i", 0.2449, 0, 0.7694], ["Te", "8j", 0.2364, 0.1609, 0.2265]], "relaxed_in": "r²SCAN+rVV10", "starting_structure": "a calculated one from the Alexandria database"}, "values": {"infrared_active_lines": 18, "strongest_line_cm-1": 113, "its_intensity_km_per_mol": 751, "total_intensity_km_per_mol": 2834, "highest_polar_longitudinal_frequency_cm-1": 171, "lines": [{"frequency_cm-1": 43, "symmetry": "Bg", "relative_intensity": null, "raman_active": true, "kinetic_energy": "Te 55%, La 30%, In 16%"}, {"frequency_cm-1": 44, "symmetry": "Bu (⊥ b)", "relative_intensity": 1, "raman_active": false, "kinetic_energy": "In 98%"}, {"frequency_cm-1": 45, "symmetry": "Bg", "relative_intensity": null, "raman_active": true, "kinetic_energy": "In 94%"}, {"frequency_cm-1": 51, "symmetry": "Bu (⊥ b)", "relative_intensity": 4, "raman_active": false, "kinetic_energy": "In 74%, Te 15%"}, {"frequency_cm-1": 52, "symmetry": "Au (∥ b)", "relative_intensity": 10, "raman_active": false, "kinetic_energy": "In 78%"}, {"frequency_cm-1": 54, "symmetry": "Bu (⊥ b)", "relative_intensity": 8, "raman_active": false, "kinetic_energy": "In 63%, Te 26%"}, {"frequency_cm-1": 54, "symmetry": "Ag", "relative_intensity": null, "raman_active": true, "kinetic_energy": "In 79%"}, {"frequency_cm-1": 56, "symmetry": "Au (∥ b)", "relative_intensity": 4, "raman_active": false, "kinetic_energy": "In 77%, Te 18%"}, {"frequency_cm-1": 57, "symmetry": "Bg", "relative_intensity": null, "raman_active": true, "kinetic_energy": "In 64%, Te 18%, La 17%"}, {"frequency_cm-1": 58, "symmetry": "Bu (⊥ b)", "relative_intensity": 12, "raman_active": false, "kinetic_energy": "Te 49%, In 27%"}, {"frequency_cm-1": 73, "symmetry": "Bu (⊥ b)", "relative_intensity": 75, "raman_active": false, "kinetic_energy": "In 65%, Te 31%"}, {"frequency_cm-1": 78, "symmetry": "Bg", "relative_intensity": null, "raman_active": true, "kinetic_energy": "Te 62%, In 22%, La 16%"}, {"frequency_cm-1": 79, "symmetry": "Ag", "relative_intensity": null, "raman_active": true, "kinetic_energy": "Te 63%, In 19%, La 18%"}, {"frequency_cm-1": 79, "symmetry": "Bu (⊥ b)", "relative_intensity": 4, "raman_active": false, "kinetic_energy": "Te 69%, In 18%"}, {"frequency_cm-1": 81, "symmetry": "Au (∥ b)", "relative_intensity": 2, "raman_active": false, "kinetic_energy": "Te 68%, In 18%"}, {"frequency_cm-1": 85, "symmetry": "Ag", "relative_intensity": null, "raman_active": true, "kinetic_energy": "Te 99%"}, {"frequency_cm-1": 85, "symmetry": "Bg", "relative_intensity": null, "raman_active": true, "kinetic_energy": "Te 96%"}, {"frequency_cm-1": 91, "symmetry": "Bu (⊥ b)", "relative_intensity": 0, "raman_active": false, "kinetic_energy": "Te 98%", "motion": "stretches La–Te"}, {"frequency_cm-1": 91, "symmetry": "Bg", "relative_intensity": null, "raman_active": true, "kinetic_energy": "Te 99%"}, {"frequency_cm-1": 92, "symmetry": "Ag", "relative_intensity": null, "raman_active": true, "kinetic_energy": "Te 99%", "motion": "stretches La–Te"}, {"frequency_cm-1": 93, "symmetry": "Au (∥ b)", "relative_intensity": 0, "raman_active": false, "kinetic_energy": "Te 98%", "motion": "stretches La–Te"}, {"frequency_cm-1": 106, "symmetry": "Ag", "relative_intensity": null, "raman_active": true, "kinetic_energy": "Te 99%"}, {"frequency_cm-1": 107, "symmetry": "Au (∥ b)", "relative_intensity": 0, "raman_active": false, "kinetic_energy": "Te 98%", "motion": "stretches La–Te"}, {"frequency_cm-1": 110, "symmetry": "Ag", "relative_intensity": null, "raman_active": true, "kinetic_energy": "Te 99%", "motion": "stretches La–Te"}, {"frequency_cm-1": 112, "symmetry": "Bg", "relative_intensity": null, "raman_active": true, "kinetic_energy": "La 58%, Te 42%", "motion": "stretches La–Te"}, {"frequency_cm-1": 113, "symmetry": "Au (∥ b)", "relative_intensity": 97, "raman_active": false, "kinetic_energy": "La 52%, Te 41%", "motion": "stretches La–Te"}, {"frequency_cm-1": 113, "symmetry": "Bu (⊥ b)", "relative_intensity": 100, "raman_active": false, "kinetic_energy": "La 49%, Te 40%", "motion": "stretches La–Te"}, {"frequency_cm-1": 119, "symmetry": "Bu (⊥ b)", "relative_intensity": 2, "raman_active": false, "kinetic_energy": "La 36%, Te 34%, Y 29%", "motion": "stretches La–Te and Y–Te"}, {"frequency_cm-1": 131, "symmetry": "Ag", "relative_intensity": null, "raman_active": true, "kinetic_energy": "La 73%, Te 26%", "motion": "stretches La–Te"}, {"frequency_cm-1": 132, "symmetry": "Bg", "relative_intensity": null, "raman_active": true, "kinetic_energy": "La 75%, Te 24%", "motion": "stretches La–Te"}, {"frequency_cm-1": 141, "symmetry": "Bu (⊥ b)", "relative_intensity": 9, "raman_active": false, "kinetic_energy": "Y 72%", "motion": "stretches Y–Te"}, {"frequency_cm-1": 145, "symmetry": "Au (∥ b)", "relative_intensity": 12, "raman_active": false, "kinetic_energy": "Y 77%", "motion": "stretches Y–Te"}, {"frequency_cm-1": 157, "symmetry": "Bu (⊥ b)", "relative_intensity": 38, "raman_active": false, "kinetic_energy": "Y 50%, La 28%, Te 16%", "motion": "stretches Y–Te"}]}, "ground_state": {"method": "r²SCAN+rVV10", "program": "dft", "energy_above_hull_meV_per_atom": 84, "magnetic_order": "none"}, "notes_on_the_results": {"notes": ["The second strongest line, at 113 cm⁻¹, is 97% as strong as the strongest, so a small error could make them change places.", "The Born charges, as means over directions and each element's atoms, are 3.74 for La, 3.52 for Y, 2.50 for In and −3.08 for Te. A line's dipole needn't follow from the mean Born charges, since their principal values run from 2.85 to 4.21 for La and from 2.05 to 3.40 for In.", "The remaining notes are on the crystal's structure and ground state.", "In r²SCAN+rVV10, a gap as narrow as this crystal's is often half the real one, or less."]}, "run_times": {"this_property": ["r²SCAN+rVV10 finite-difference Γ-point phonons with their ground state (12 atoms, 63 k-points): 4.1 min on 16 vCPUs (Intel Xeon).", "r²SCAN DFPT permittivity and Born charges with their ground state (12 atoms, 63 k-points, further k-points of its own for the field's response): 2.5 min on 16 vCPUs (Intel Xeon).", "Together these used 1.8 vCPU-hours."]}}